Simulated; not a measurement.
{"formula": "LaIr3Ge2", "space_group": "P6/mmm", "property": "Seebeck coefficient against doping and temperature", "of": {"carriers": "electrons"}, "method": {"name": "Boltzmann equation at a constant relaxation time, on r²SCAN's bands with spin–orbit coupling", "program": "The DFT code and BoltzTraP2 26.3.1", "known_error": "In our tests on six undoped semimetals at 300 K, it had the wrong sign in four, and missed the measured coefficients by 9 to 177 μV/K. In later tests with the DFT code on ScAs and WSi₂, whose bands overlap by over 1 eV, it had the right signs, and missed their small coefficients by up to 7 μV/K. Our only test on a doped crystal whose bands overlap by over 0.1 eV in r²SCAN was Cu₃SbSe₄, which is really a semiconductor, and there it missed measured coefficients by up to 340 μV/K."}, "notes": ["Each mass is that of one parabolic band with as many electrons and the same conductivity or Seebeck coefficient. Those are of the electrons alone, and count the undoped crystal's own among them.", "The values without an axis are for grains of all orientations side by side.", "While one sign of carrier conducts, the coefficient depends on how the relaxation time changes with energy, and not on its length. The second set of values has scattering in proportion to the density of states, which in doped crystals missed measurements by more, nearly always falling short, and sometimes had the wrong sign. Among undoped semimetals it had the measured sign in CoSi, NbP, NbAs, TaAs and ScAs, but on r²SCAN's bands not in Fe₂VAl.", "Doping only moves the Fermi level in the static crystal's bands, which is crude at 10²¹ per cm³. Phonon drag and polarons are left out, and whether the crystal can be so doped or so heated isn't calculated."], "caution": "Some of these results are doubtful; see the notes after them.", "structure": {"cell": {"a": 5.685, "c": 3.794}, "sites": [["La", "1a", 0, 0, 0], ["Ir", "3g", 0.5, 0, 0.5], ["Ge", "2c", "1/3", "2/3", 0]], "relaxed_in": "r²SCAN", "starting_structure": "a calculated one from the Materials Project"}, "values": {"seebeck_coefficient_microvolt_per_K": null}, "ground_state": {"method": "r²SCAN", "program": "dft", "energy_above_hull_meV_per_atom": 9, "magnetic_order": "none"}, "notes_on_the_results": {"notes": ["The interpolation misses further points by about 15 meV, which is more than our check allows. So the figures are only a guide, and aren't counted as this crystal's values.", "The undoped crystal's own electrons and holes change the coefficient by 10 μV/K or more up to 10²¹ per cm³ at 300 K, up to 10²¹ at 600 K and up to 10²¹ at 900 K, and the second set's often at heavier doping and lower temperature too. Those values hang on the overlap, and on giving electrons and holes the same relaxation time.", "The bands have an overlap of 2.13 eV, against an overlap of 2.30 eV without spin–orbit coupling. A narrow gap or an overlap can change much with the method, and these results with it. r²SCAN puts empty f bands too low and filled ones too high, so these results would be unreliable if the narrow f bands of La lay near a band edge, which this calculation doesn't tell.", "Within 0.3 eV of their bottom, the conduction bands have minima at L (3 valleys) and at A (one valley, 0.14 eV higher). Valleys with a barrier of under 15 meV between them count as one.", "BoltzTraP2 interpolated the bands from 790 k-points that symmetry leaves distinct, and misses further points in and around the overlap by about 15 meV.", "If the real crystal has a gap, even HSE06 may leave it too narrow or closed, since the structure was relaxed without one, which can move the bonds that set it.", "The undoped values hang on the overlap, and the coefficient above all on the assumption that electrons and holes have the same relaxation time.", "The highest power factor is sought among the dopings of 10¹⁷ to 10²¹ per cm³ that give the coefficient the carriers' own sign, and leave the Fermi level within 0.5 eV of the overlap. At 600 and 900 K it is still rising at one of those limits. At 300, 600 and 900 K its coefficient is under 100 μV/K in size, so the carriers' own conduction of heat would leave a poor thermoelectric."]}, "run_times": {"this_property": ["r²SCAN+SOC single point with band energies, 4 runs (6 atoms, 704 k-points): from 12 s (bands at 48 k-points) to 46 s (bands at 255 k-points) on 16 vCPUs, summing to 1.7 min.", "BoltzTraP2, band interpolation and Boltzmann transport (6 atoms, 14 bands, 790 irreducible k-points): 55 s on 4 vCPUs (Intel Xeon).", "BoltzTraP2, band interpolation and search for valleys (6 atoms, 14 bands, 790 irreducible k-points): 37 s on 4 vCPUs (Intel Xeon).", "Together these used 34 vCPU-minutes."]}}